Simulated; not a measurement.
{"formula": "PtCuAu2", "space_group": "P4/mmm", "property": "Bader charges", "method": {"name": "r²SCAN, with Bader's analysis of the density", "program": "our DFT code", "known_error": "In our tests on over 100 crystals, our DFT code's and VASP's mean charges of an element differed by 0.01 e in the median, and by about 0.3 e at most, in perchlorates, where our DFT code's match a calculation with all the electrons."}, "notes": ["A Bader charge is not an oxidation state: in a salt it's usually smaller, and in an alloy it also counts how the atoms share the space.", "Our own script averages the atoms' charges, and gives any maximum of the density on a bond between two like atoms of a non-metal or metalloid to those atoms.", "Electrons between the atoms, as in an electride, count as an atom's unless the density has a maximum there.", "The values leave out spin–orbit coupling."], "structure": {"cell": {"a": 3.963, "c": 3.955}, "sites": [["Pt", "1a", 0, 0, 0], ["Cu", "1c", 0.5, 0.5, 0], ["Au", "2e", 0, 0.5, 0.5]], "relaxed_in": "r²SCAN", "starting_structure": "a calculated one from the Alexandria database"}, "values": {"mean_charges_e": {"Pt": -0.25, "Cu": 0.47, "Au": -0.11}, "mean_basin_volumes_Å3": {"Pt": 17.4, "Cu": 10.9, "Au": 16.9}}, "ground_state": {"method": "r²SCAN", "program": "our DFT code", "energy_above_hull_meV_per_atom": 56, "magnetic_order": "none"}, "run_times": {"this_property": ["Our DFT code, r²SCAN single point with Bader charges (4 atoms, 3,380 k-points): 28 s on 4 vCPUs (Intel Xeon)."]}}